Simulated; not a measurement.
{"formula": "SrCu2O4", "space_group": "I4_1/a", "property": "point defect", "of": {"defect": "Fe on Cu's site"}, "method": {"name": "r²SCAN supercell at one k-point, searched from several starting structures in PBEsol, relaxed in VASP, given its energies by single points in our DFT code, corrected for its size, and set against HSE06's band edges", "program": "VASP 6.6.1 for the supercells' structures, with our DFT code for their energies, our DFT code for the band edges and the permittivity, and pydefect 0.10.1 for the correction", "known_error": "Twenty-nine levels of Ti to Cu, nearly all in tetrahedral semiconductors, were 0.2 eV from measured ones on average, but both in gaps of over 3.5 eV were 0.8 too high; formation energies were 0.5 eV off for Schottky and Frenkel pairs, nearly all in halides, and a like calculation of neutral oxygen vacancies was 0.8 eV off. All those tests but the oxygen vacancies' had VASP's energies for the supercells, and not our DFT code's. The cells weren't relaxed again in our DFT code, which would usually change the energies only slightly."}, "notes": ["Charges from +1 to −3 were calculated, in a supercell of 70 atoms whose images lie 9.5 Å apart. There, at one mean-value k-point, away from Γ, VASP relaxed 26 defect structures with PBEsol, and then, with r²SCAN, the best at each charge that the defect held. A relaxation stops, often at its first step in the second functional, once it is predicted to gain under 4 meV more in the first or 8 meV in the second, and that gain is counted. One that runs out of steps may have up to 50 meV left. The size correction (after Kumagai and Oba) uses a static permittivity of 9.6 to 14.7 by axis.", "Only the nearest neighbours are listed, so longer bonds may be left out.", "The remaining notes are on the crystal's structure and ground state.", "In our tests on oxides and fluorides of Cu or Ag that is beyond divalent, the gap in r²SCAN was typically 45 to 65% narrower than HSE06's, which may itself be too wide."], "caution": "Some of these results are doubtful; see the notes after them.", "structure": {"origin_choice": 2, "cell": {"a": 5.954, "c": 9.464}, "sites": [["Sr", "4a", 0, 0.25, 0.125], ["Cu", "8d", 0, 0, 0.5], ["O", "16f", 0.1426, 0.0103, 0.3283]], "relaxed_in": "r²SCAN", "starting_structure": "a calculated one, made by putting other elements into a structure from the Materials Project or the Crystallography Open Database and relaxing it with the learned potential PET-OMat"}, "values": {"host_band_gap_eV": 2.31, "stable_charges": [1, 0], "further_charges_may_be_stable": true, "transition_levels": [{"charges": "+1/0", "above_valence_band_eV": null, "below_conduction_band_eV": null}], "formation_energy_with_fermi_level_at_valence_band_top_eV": {"+1": -1.0, "0": null}, "formation_energy_with_fermi_level_in_mid_gap_eV": 0.16, "growth_for_these_energies": {"chemical_potentials_from_elements_at_0_K_eV": {"Fe": -3.32, "Cu": -0.58}, "in_equilibrium_with": ["solid CuO from the Materials Project", "solid SrCuO₂ from the Materials Project", "solid Sr₂FeO₄ from the Materials Project"]}, "unpaired_electrons": {"+1": 4}}, "ground_state": {"method": "r²SCAN", "program": "our DFT code", "energy_above_hull_meV_per_atom": 0, "magnetic_order": "none"}, "notes_on_the_results": {"notes": ["Aligned by the mean electrostatic potential, HSE06's valence-band top lies 1.01 eV below r²SCAN's, and its conduction-band bottom 0.33 eV above r²SCAN's, whose gap is 0.97 eV with the supercell's settings. Unless it is said below, a deep level stays put while those edges move, so its depth changes by that edge's shift.", "The formation energies and levels are from single points in our DFT code with r²SCAN, at the same k-point, on the structures that VASP relaxed: the perfect cell's and the defect's at charges of +1, 0 and −1. The elements' energies are our DFT code's too, as the chemical potentials are. The structures, the spins, the orbitals that decide which states count and the band masses are VASP's. So are r²SCAN's own gap and band edges above.", "The level (+1/0) isn't given: a further electron may well be held like the one before it, but this method can't show how deeply. It isn't known whether the defect can turn negative.", "At a charge of +1, with four unpaired electrons and 83% of the atoms' spin on one Fe, it has 4 O at 1.82 Å, where Cu had 4 O at 1.83 Å.", "By these energies the crystal can't form from O₂ at 1000 K and 1 bar (−1.10 eV for O), so the growth that needs the least of that gas is taken, whether or not it is the best.", "Where Fe has a partly filled d or f shell, its levels are less sure, since r²SCAN misplaces such a shell. At a charge of −1 a state with two unpaired electrons lay lowest in PBEsol, but had some of its charge in a band. So the one that was kept, with no unpaired electrons, may be an excited state, and that charge more stable than it seems. At a charge of 0 a state with five unpaired electrons lay lowest in PBEsol, but had some of its charge in a band. So the one that was kept, with one unpaired electron, may be an excited state, and that charge more stable than it seems.", "These further numbers aren't settled. By r²SCAN's own states, at +1, 0 and −1, (+1/0) lies 0.47 eV inside the conduction band. A carrier in a wide orbital is counted from its band edge there, and moves with it from r²SCAN to HSE06. The energy of so spread an electron depends on the cell. At its one k-point, the perfect crystal's lowest empty level lies 0.03 eV above the conduction-band bottom.", "These numbers aren't settled, and are only for information. With the Fermi level at the valence-band top, the formation energy came out at 1.09 eV or less at a charge of 0 and 4.62 eV at −1. A bound isn't a run's energy, but that of the next charge with a weakly bound carrier added.", "With the Fermi level less than 1.00 eV above the valence-band top its energy is below zero, so it would form until it had pushed the Fermi level back."]}, "run_times": {"this_property": ["Our DFT code, r²SCAN single point (14 atoms, 4×4×4 k-mesh): 5 s on 4 vCPUs (Intel Xeon 6975P-C).", "Our DFT code, HSE06 single point with band energies (14 atoms, 5×5×5 k-mesh, bands at 1 k-point): 53 s on 16 vCPUs (Intel Xeon).", "Our DFT code, r²SCAN single point with band energies (14 atoms, 5×5×5 k-mesh, bands at 4 k-points): 5 s on 4 vCPUs (AMD EPYC).", "Our DFT code, r²SCAN DFPT Γ-point phonons, permittivity and Born charges with their ground state (14 atoms, 128 k-points, further k-points of its own for the field's response): 48 s on 16 vCPUs (Intel Xeon).", "pydefect, finite-size charge corrections, 23 runs: 1 to 3 s each on 4 vCPUs (AMD EPYC), summing to 49 s.", "Our DFT code, r²SCAN single point, 4 runs (70 atoms, 1 k-point): from 42 s to 1.9 min (spin-polarised) on 4 vCPUs (Intel Xeon), summing to 5.3 min.", "Its runs, timed or not, include those on the perfect crystal, and any on an element, but not those behind its hull of competing phases."]}}